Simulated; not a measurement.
{"material": "amorphous SiO₂/largely crystalline HfO₂ with an oxide layer of 50% Ag and 50% Mg", "family": "dipole layers between amorphous silica and largely crystalline hafnia", "design": {"dopant": "Mg", "codopant": "Ag", "share": 50}, "added_cations_1e14_per_cm2": {"Ag": 3.63, "Mg": 3.63}, "method": "Learned potentials made this structure. NEP89 quenched the two films, and PET-MAD relaxed them, and then, with every mass set to 25 u, melted the middle of the stack at 5000 K, held it at 3200 K for 4.5 ps, cooled it to 1400 K in 9 ps and then to 100 K, and relaxed it. r²SCAN at 500 eV (PAW, Γ point, dipole correction) then relaxed it for up to 12 steps, towards 0.12 eV/Å. Atoms tagged 0 stayed where the potentials put them, and those tagged 2 moved as one body. The undoped stacks' and crystalline oxides' values were calculated beforehand in the DFT code, with the same PAW files. A threshold shift is the vacuum step of a blank, which is the same stack with a layer of HfO₂, less this stack's.", "check_against_measurements": "This method missed its check: for six elements, differences between mean shifts were 0.32 V off, where 0.25 was allowed and predicting no change gives 0.44. That supports a large change's direction, and not its size. The other quantities are unchecked. No measured shift was compared for Ag.", "limits": "There is no silicon channel, gate metal or fixed charge, and the layer was put at the interface by hand. The potentials have no explicit long-range electrostatics. PET-MAD's energies favour large dipoles more than r²SCAN's do, so it probably exaggerates differences between layers. The slab's free faces can set its gap. The melt's height is fixed by an assumed volume for each oxide, which the added thickness mostly repeats.", "note": "This is one small glass. Its step scatters from glass to glass by 0.6 to 1.2 V, depending on the layer, so only the mean of many is a prediction. A state's shares are as the DFT code divides it among the atoms, and another division would give other shares.", "zero_of_the_shifts": "The blank only adds HfO₂ to HfO₂, which should shift nothing, yet its vacuum step lies 0.26 ± 0.05 V from that of the stack with no layer, for an unknown cause. So the zero of these shifts is unsure by about that much, and those from the blank were mostly more negative than the measured ones.", "threshold_shift_of_all_cells_V": {"mean": -0.776, "standard_error": 0.081, "cells": 123, "mean_from_the_stack_with_no_layer": -0.506}, "r2SCAN": {"vacuum_step_hafnia_less_silica_eV": -2.143, "slab_gap_eV": 2.112, "highest_filled_state_shares": {"Si": 0.02, "O": 0.38, "Hf": 0.0, "Ag": 0.59, "Mg": 0.0}, "lowest_empty_state_shares": {"Si": 0.0, "O": 0.4, "Hf": 0.6, "Ag": 0.0, "Mg": 0.0}, "threshold_shift_V": 0.277, "largest_force_left_eV_per_angstrom": 0.083, "dopants": {"Ag": {"effective_coordination_number": 3.63, "oxygen_bond_angstrom": 2.387, "share_of_its_oxygens_on_Si": 0.87, "share_of_its_oxygens_on_Hf": 0.33}, "Mg": {"effective_coordination_number": 3.58, "oxygen_bond_angstrom": 1.988, "share_of_its_oxygens_on_Si": 0.73, "share_of_its_oxygens_on_Hf": 0.47}}, "Si_O_Si_bridges": 39, "oxygens_on_one_Si": 18, "O_O_bonds": 0}, "structure_from_the_learned_potentials": {"cell_angstrom": [10.5, 10.5, 28.0], "elements": "Si O O O O Si O Si O O O O O O O O Si O O O O Si Si O Si Si Si Si O O O O O O O O O Si O O O Si Si O O O Si O Si Si Si Si O O Si O O O O O O O Si Si O O Si Si O Si O O O O O O O Hf O O O O O O Hf Hf Hf Hf Hf Hf Hf O O Hf Hf Hf Hf Hf Hf Hf Hf Hf Hf O O O O O Hf O O O Hf O O Hf O O O O O O O O O O O O O Hf O O Hf O O O O O Hf O O O O O Ag Mg O O O O Mg O Ag Ag Mg Mg O Ag", "tags": "00000110011001011111111110001000100000011011111001110100100101001111111022111212111212111222212111111221221221112122111222122212221122221112211211111111111111", "positions_angstrom": [[9.438, 1.567, 7.213], [3.667, 6.087, 7.372], [10.252, 8.343, 5.593], [7.912, 2.169, 7.366], [0.241, 3.894, 8.494], [9.468, 9.366, 11.663], [0.122, 9.084, 12.806], [0.986, 3.529, 7.121], [6.335, 0.138, 7.128], [6.42, 5.355, 11.283], [4.86, 3.133, 11.015], [3.45, 8.221, 8.896], [4.907, 9.695, 5.236], [1.272, 1.94, 10.812], [9.073, 8.654, 8.092], [1.579, 5.996, 9.638], [0.439, 8.342, 15.531], [6.939, 2.022, 11.894], [8.016, 9.575, 12.305], [2.63, 8.545, 11.956], [9.021, 6.386, 12.816], [6.15, 6.807, 10.598], [5.093, 4.556, 11.846], [2.271, 7.89, 19.292], [0.179, 5.295, 9.392], [6.342, 1.71, 7.483], [2.511, 9.424, 8.306], [1.383, 8.343, 5.796], [9.904, 0.209, 10.853], [2.467, 2.821, 7.243], [5.47, 8.047, 7.176], [5.261, 2.635, 6.667], [5.032, 6.952, 15.418], [9.355, 0.16, 6.432], [1.267, 4.969, 6.447], [10.402, 2.577, 6.357], [9.43, 6.233, 8.833], [3.481, 10.419, 5.648], [10.253, 1.352, 8.607], [1.713, 10.236, 9.431], [5.158, 6.373, 9.354], [2.72, 5.62, 6.126], [0.786, 0.979, 15.936], [10.071, 4.816, 10.892], [6.102, 1.862, 9.105], [5.372, 7.822, 11.508], [10.311, 5.527, 12.336], [7.583, 8.795, 5.847], [6.082, 9.27, 6.312], [5.772, 1.788, 10.709], [1.414, 8.088, 12.825], [8.887, 7.641, 9.32], [2.229, 6.995, 5.362], [7.153, 7.502, 14.175], [9.071, 9.065, 6.503], [2.196, 9.582, 5.077], [0.082, 1.818, 14.775], [1.453, 8.596, 7.402], [3.56, 4.339, 5.46], [7.376, 7.507, 9.812], [3.37, 10.364, 7.288], [9.717, 8.169, 10.597], [4.518, 7.212, 8.185], [3.714, 2.834, 6.146], [5.122, 0.381, 11.103], [5.298, 9.411, 14.317], [8.553, 6.748, 14.331], [6.048, 8.197, 15.12], [1.058, 6.558, 12.378], [0.582, 0.841, 9.902], [3.728, 5.36, 11.662], [3.457, 1.497, 5.216], [0.284, 9.688, 20.896], [3.789, 1.914, 21.104], [0.069, 4.32, 13.38], [3.522, 6.265, 17.288], [5.462, 4.187, 13.398], [7.288, 0.442, 22.485], [5.884, 2.919, 19.336], [7.283, 9.688, 20.898], [7.171, 6.654, 17.883], [7.532, 0.249, 18.249], [1.592, 2.648, 19.235], [5.535, 6.849, 22.916], [7.247, 8.716, 18.343], [3.787, 0.44, 22.484], [9.656, 3.689, 14.98], [6.431, 1.822, 17.808], [0.307, 7.147, 18.74], [2.036, 8.279, 21.381], [9.036, 3.032, 21.4], [9.034, 4.406, 22.87], [2.037, 1.592, 22.92], [4.371, 0.413, 15.555], [5.536, 8.279, 21.38], [0.453, 0.939, 19.189], [5.324, 5.353, 16.729], [6.134, 2.419, 13.811], [0.23, 3.986, 18.501], [3.472, 6.054, 19.215], [3.757, 9.672, 18.557], [7.285, 5.698, 22.495], [3.785, 5.699, 22.494], [1.694, 7.944, 14.501], [9.035, 6.848, 22.916], [5.534, 9.653, 22.847], [6.046, 1.517, 15.752], [2.034, 4.406, 22.869], [5.537, 3.03, 21.401], [0.488, 9.912, 15.739], [0.62, 3.945, 16.517], [2.394, 1.329, 15.952], [0.285, 5.698, 22.494], [4.683, 0.746, 17.79], [3.784, 4.438, 20.915], [0.287, 0.442, 22.484], [5.383, 8.489, 19.202], [4.262, 3.88, 16.175], [1.585, 5.444, 18.947], [0.285, 4.44, 20.914], [5.535, 4.407, 22.869], [7.286, 4.44, 20.914], [1.968, 10.443, 18.83], [0.286, 1.917, 21.105], [9.039, 9.651, 22.849], [2.034, 6.848, 22.914], [4.369, 1.381, 13.824], [3.786, 7.162, 21.099], [0.285, 7.162, 21.097], [9.036, 8.277, 21.381], [6.983, 3.9, 17.168], [9.109, 3.03, 19.255], [2.038, 3.031, 21.4], [9.037, 1.591, 22.922], [7.285, 7.161, 21.098], [7.288, 1.916, 21.106], [8.637, 5.422, 15.226], [9.483, 5.608, 18.643], [7.411, 4.893, 18.821], [5.539, 1.591, 22.923], [2.037, 9.653, 22.849], [5.304, 5.363, 18.826], [9.191, 8.33, 19.175], [3.781, 9.687, 20.896], [2.956, 0.68, 11.928], [2.491, 3.291, 16.143], [3.557, 9.237, 16.619], [9.524, 7.869, 15.007], [0.023, 1.37, 17.34], [6.668, 8.874, 16.449], [3.168, 7.516, 15.868], [8.054, 2.71, 14.395], [8.713, 0.601, 13.79], [9.152, 2.589, 11.476], [3.022, 6.961, 10.779], [5.939, 9.48, 12.232], [0.837, 7.571, 16.885], [2.376, 3.784, 10.79]]}, "structure_after_r2SCAN": {"cell_angstrom": [10.5, 10.5, 28.0], "elements": "Si O O O O Si O Si O O O O O O O O Si O O O O Si Si O Si Si Si Si O O O O O O O O O Si O O O Si Si O O O Si O Si Si Si Si O O Si O O O O O O O Si Si O O Si Si O Si O O O O O O O Hf O O O O O O Hf Hf Hf Hf Hf Hf Hf O O Hf Hf Hf Hf Hf Hf Hf Hf Hf Hf O O O O O Hf O O O Hf O O Hf O O O O O O O O O O O O O Hf O O Hf O O O O O Hf O O O O O Ag Mg O O O O Mg O Ag Ag Mg Mg O Ag", "tags": "00000110011001011111111110001000100000011011111001110100100101001111111022111212111212111222212111111221221221112122111222122212221122221112211211111111111111", "positions_angstrom": [[9.438, 1.567, 7.213], [3.667, 6.087, 7.372], [10.252, 8.343, 5.593], [7.912, 2.169, 7.366], [0.241, 3.894, 8.494], [9.448, 9.326, 11.65], [0.104, 9.04, 12.786], [0.986, 3.529, 7.121], [6.335, 0.138, 7.128], [6.4, 5.306, 11.266], [4.85, 3.074, 11.047], [3.45, 8.221, 8.896], [4.907, 9.695, 5.236], [1.201, 1.911, 10.847], [9.073, 8.654, 8.092], [1.576, 5.994, 9.634], [0.364, 8.248, 15.489], [6.93, 1.96, 11.88], [7.998, 9.524, 12.303], [2.609, 8.477, 11.947], [8.967, 6.296, 12.762], [6.136, 6.761, 10.586], [5.081, 4.512, 11.852], [2.184, 7.747, 19.226], [0.18, 5.294, 9.379], [6.342, 1.71, 7.483], [2.511, 9.424, 8.306], [1.383, 8.343, 5.796], [9.871, 0.15, 10.814], [2.467, 2.821, 7.243], [5.47, 8.047, 7.176], [5.261, 2.635, 6.667], [4.967, 6.818, 15.346], [9.355, 0.16, 6.432], [1.267, 4.969, 6.447], [10.402, 2.577, 6.357], [9.43, 6.233, 8.833], [3.481, 10.419, 5.648], [10.253, 1.352, 8.607], [1.718, 10.238, 9.436], [5.128, 6.347, 9.355], [2.72, 5.62, 6.126], [0.709, 0.877, 15.872], [10.069, 4.776, 10.858], [6.084, 1.852, 9.1], [5.359, 7.766, 11.509], [10.278, 5.464, 12.304], [7.583, 8.795, 5.847], [6.082, 9.27, 6.312], [5.76, 1.741, 10.695], [1.378, 8.027, 12.796], [8.864, 7.628, 9.306], [2.229, 6.995, 5.362], [7.088, 7.399, 14.106], [9.071, 9.065, 6.503], [2.196, 9.582, 5.077], [0.02, 1.731, 14.708], [1.453, 8.596, 7.402], [3.56, 4.339, 5.46], [7.346, 7.473, 9.782], [3.37, 10.364, 7.288], [9.679, 8.117, 10.604], [4.518, 7.212, 8.185], [3.714, 2.834, 6.146], [5.118, 0.329, 11.075], [5.223, 9.293, 14.262], [8.493, 6.658, 14.268], [5.97, 8.069, 15.046], [1.022, 6.491, 12.383], [0.558, 0.815, 9.9], [3.712, 5.312, 11.692], [3.457, 1.497, 5.216], [0.192, 9.525, 20.828], [3.696, 1.751, 21.036], [0.021, 4.25, 13.351], [3.429, 6.114, 17.198], [5.46, 4.133, 13.404], [7.195, 0.278, 22.417], [5.816, 2.756, 19.275], [7.191, 9.524, 20.83], [7.101, 6.498, 17.838], [7.461, 0.088, 18.197], [1.496, 2.495, 19.2], [5.443, 6.685, 22.848], [7.147, 8.541, 18.276], [3.694, 0.277, 22.416], [9.586, 3.614, 14.93], [6.361, 1.651, 17.742], [0.21, 6.985, 18.676], [1.943, 8.116, 21.313], [8.944, 2.869, 21.332], [8.942, 4.243, 22.802], [1.945, 1.428, 22.852], [4.306, 0.29, 15.49], [5.444, 8.115, 21.312], [0.349, 0.79, 19.114], [5.241, 5.197, 16.645], [6.078, 2.336, 13.772], [0.165, 3.827, 18.413], [3.393, 5.912, 19.121], [3.658, 9.523, 18.474], [7.193, 5.535, 22.427], [3.693, 5.536, 22.426], [1.633, 7.874, 14.475], [8.943, 6.684, 22.848], [5.442, 9.49, 22.779], [5.995, 1.362, 15.697], [1.941, 4.243, 22.801], [5.444, 2.867, 21.333], [0.378, 9.814, 15.73], [0.571, 3.85, 16.43], [2.315, 1.203, 15.889], [0.193, 5.534, 22.426], [4.608, 0.593, 17.741], [3.691, 4.275, 20.847], [0.194, 0.278, 22.416], [5.277, 8.32, 19.13], [4.186, 3.728, 16.074], [1.51, 5.282, 18.886], [0.192, 4.276, 20.846], [5.443, 4.243, 22.801], [7.194, 4.277, 20.846], [1.872, 10.312, 18.751], [0.194, 1.754, 21.037], [8.946, 9.488, 22.78], [1.942, 6.684, 22.846], [4.296, 1.311, 13.8], [3.694, 6.999, 21.031], [0.192, 6.998, 21.029], [8.944, 8.114, 21.313], [6.887, 3.752, 17.096], [9.032, 2.875, 19.192], [1.945, 2.867, 21.332], [8.944, 1.427, 22.854], [7.193, 6.998, 21.03], [7.195, 1.753, 21.038], [8.564, 5.339, 15.176], [9.407, 5.437, 18.562], [7.322, 4.717, 18.753], [5.446, 1.428, 22.855], [1.944, 9.49, 22.781], [5.215, 5.196, 18.738], [9.101, 8.161, 19.118], [3.689, 9.524, 20.828], [2.924, 0.587, 11.906], [2.404, 3.181, 15.914], [3.473, 9.097, 16.55], [9.457, 7.78, 14.94], [-0.051, 1.299, 17.277], [6.57, 8.722, 16.396], [3.105, 7.377, 15.778], [7.968, 2.643, 14.416], [8.648, 0.565, 13.747], [9.161, 2.542, 11.456], [3.028, 6.902, 10.759], [5.933, 9.428, 12.19], [0.73, 7.449, 16.839], [2.338, 3.719, 10.885]]}, "run_times": ["melt and quench of 2 cells with the learned potential PET-MAD, 64 runs (158 atoms): 2,712 to 5,168 s each on 4 vCPUs (AMD EPYC, Intel Xeon).", "r²SCAN relaxation, 124 runs (158 atoms): 103 to 993 s each on 16 vCPUs (AMD EPYC, Intel Xeon).", "HSE06 single point, 3 runs (158 atoms): 887 to 1,082 s each on 16 vCPUs (Intel Xeon)."]}